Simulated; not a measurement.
{"formula": "MgZn2(AsO4)2", "space_group": "P2_1/c", "property": "point defect", "of": {"defect": "As on Mg's site"}, "method": {"name": "HSE06 supercell at one k-point, with the atoms held where r²SCAN left them after a search in PBEsol, and corrected for its size", "program": "VASP 6.6.1, with our DFT code for the band gap and the permittivities, and pydefect 0.10.1 for the correction"}, "notes": ["Charges from +3 to +1 were calculated, in a supercell of 78 atoms whose images lie 9.9 Å apart. There, at one mean-value k-point, away from Γ, VASP relaxed eleven defect structures with PBEsol, and then, with r²SCAN, the best at each charge that the defect held. A relaxation stops, often at its first step in the second functional, once it is predicted to gain under 4 meV more in the first or 8 meV in the second, and that gain is counted. One that runs out of steps may have up to 50 meV left. The size correction (after Kumagai and Oba) uses a static permittivity of 6.4 to 8.3 by axis.", "Only the nearest neighbours are listed, so longer bonds may be left out.", "The remaining notes are on the crystal's structure and ground state.", "The gap in r²SCAN is typically 20 to 30% too narrow, by our tests."], "caution": "Some of these results are doubtful; see the notes after them.", "structure": {"cell": {"a": 5.296, "b": 8.401, "c": 8.871, "beta": 119.76}, "sites": [["Mg", "2a", 0, 0, 0], ["Zn", "4e", 0.0175, 0.1388, 0.6127], ["As", "4e", 0.3536, 0.6939, 0.3062], ["O", "4e", 0.1762, 0.6278, 0.7436], ["O", "4e", 0.2132, 0.5668, 0.1357], ["O", "4e", 0.2753, 0.6365, 0.4595], ["O", "4e", 0.2847, 0.1982, 0.1155]], "relaxed_in": "r²SCAN", "starting_structure": "a calculated one from the Materials Project"}, "values": {"host_band_gap_eV": 4.89, "stable_charges": null, "transition_levels": [{"charges": "+3/+1", "above_valence_band_eV": null, "below_conduction_band_eV": null}, {"charges": "+1/0", "above_valence_band_eV": null, "below_conduction_band_eV": null}]}, "ground_state": {"method": "r²SCAN", "program": "our DFT code", "energy_above_hull_meV_per_atom": 0, "magnetic_order": "none"}, "notes_on_the_results": {"notes": ["VASP then ran HSE06 on three of the defect's structures and on the perfect cell, with the atoms held. Those are the states that were stable in r²SCAN or might become so, and the hybrid hasn't tested any other charge. The valence-band top is the perfect cell's highest level, moved by r²SCAN's step from its k-point to the true top, and the gap of 4.9 eV is HSE06's by our DFT code.", "The study in r²SCAN has these doubts. At a charge of +3, but for the move of the valence-band top to HSE06's, holes are bound hardly more deeply than in the perfect crystal, if at all, and may lie on the host. So that charge isn't counted. Whether a charge more positive than +1 is stable isn't known, since that turns on an energy that this method can't give. No charge more negative than +1 was calculated. The defect may rearrange again to take more carriers, so which of those are stable isn't known. The hybrid ran only on its structures, so a level beside a charge of +3 and 0 isn't settled here either.", "As the Fermi level rises through the gap, the defect's charge seems to go from +3 to +1, then 0. (+3/+1) isn't settled, and came out 1.32 eV above the valence-band top and 3.57 eV below the conduction-band bottom. It takes more than one electron at once (negative U), and there the charge +2 lies 0.23 eV higher. (+1/0) is shallow: no supercell had that charge, and a hydrogen-like model with a calculated band mass of 0.39 free-electron masses binds it by roughly 0.096 eV. No negative state was found to be stable in the gap.", "Counting from the valence-band top, the study from r²SCAN's energies, in the same gap, has (+3/+1) at 1.32 eV; (+1/0) shallow, about 0.096 eV from the conduction-band bottom by a hydrogen-like model. Not all of that study's levels are settled.", "At a charge of +3, it has 6 O at 1.82 to 1.95 Å, where Mg had 6 O at 2.02 to 2.17 Å. At a charge of +1, it has 6 O at 2.03 to 2.24 Å, where Mg had 6 O at 2.02 to 2.17 Å.", "No run was made at a charge of 0, so a deeper state there isn't ruled out. No run was made at a negative charge, since the search stops where PBEsol shows no level of the defect's own for more electrons, so such a state isn't ruled out. No search was made for a distortion that traps its electron on the host's atoms, and one so light is taken to stay free.", "HSE06 often makes so wide a gap too narrow, by a few tenths of an eV or, in the widest, by over 2 eV, so levels may lie further from one edge or both than is given, and one just inside the true gap may be missed."], "on_the_method": {"known_error": "This sort of defect wasn't checked systematically, but donors' levels deeper than 0.1 eV were 0.3 eV from measured ones on average, and anion vacancies' 0.5 eV."}}, "run_times": {"this_property": ["Our DFT code, r²SCAN single point (26 atoms, 36 k-points): 28 s on 4 vCPUs (Intel Xeon).", "Our DFT code, HSE06 single point with band energies (26 atoms, 20 k-points, bands at 4 k-points): 2.4 min on 16 vCPUs (Intel Xeon).", "Our DFT code, r²SCAN single point with band energies (26 atoms, 60 k-points, bands at 4 k-points): 6 s on 16 vCPUs (AMD EPYC).", "Our DFT code, r²SCAN DFPT Γ-point phonons, permittivity and Born charges with their ground state (26 atoms, 36 k-points, further k-points of its own for the field's response): 1.9 min on 16 vCPUs (Intel Xeon).", "pydefect, finite-size charge corrections, 17 runs: 2 to 3 s each on 4 vCPUs (AMD EPYC), summing to 44 s.", "Its runs, timed or not, include those on the perfect crystal, and the semilocal search for the defect's structures."]}}